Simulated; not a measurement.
{"formula": "B6O", "space_group": "R-3m", "property": "the elastic constants, and the bulk, shear and Young's moduli", "method": {"name": "small strains, starting from the crystal as relaxed in r²SCAN", "program": "our DFT code", "run_in": "r²SCAN", "as_run": ["Our DFT code strained the relaxed crystal, in r²SCAN."], "in_general": "The cell is strained slightly along each independent direction, its atoms are relaxed, and the elastic constants are read from the stresses, in the ground state's own method and magnetic order. The moduli are Hill's means for a dense polycrystal at 0 K. They say how a perfect crystal gives at first, and nothing of when it yields or breaks. Our DFT code, VASP or ABINIT gives the forces and stresses, and our own scripts fit the constants to them. Outside our DFT code they also relax the atoms, and they correct VASP's stress for its cutoff."}, "notes": ["Our DFT code strained the relaxed crystal, in r²SCAN."], "structure": {"cell": {"a": 5.372, "c": 12.28}, "sites": [["B", "18h", 0.1105, 0.8895, 0.3875], ["B", "18h", 0.1581, 0.8419, 0.1404], ["O", "6c", 0, 0, 0.1218]], "relaxed_in": "r²SCAN", "starting_structure": "a measured one from the Crystallography Open Database"}, "values": {"bulk_modulus_in_GPa": 237, "shear_modulus_in_GPa": 220, "Young's_modulus_in_GPa": 504}, "notes_on_the_results": {"notes": ["Elastic constants in GPa (atoms relaxed under strains of about 1%, x along a and y in the plane of a and b): C₁₁ = 617, C₁₂ = 127, C₁₃ = 48.1, C₃₃ = 482, C₄₄ = 188, C₁₄ = 24.4.", "A polycrystal, by Hill's mean: bulk modulus 237 GPa, shear modulus 220 GPa, Young's modulus 504 GPa, Poisson's ratio 0.15."]}, "run_times": {"this_calculation": ["Our DFT code, r²SCAN relaxation in a fixed cell for the elastic constants, 4 runs (14 atoms, 6×6×6 k-mesh, 4 steps): 7 to 10 s each on 16 vCPUs (Intel Xeon), summing to 31 s."]}}